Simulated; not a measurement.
{"formula": "Cu2Ga2TeS3", "space_group": "C2", "property": "point defect", "of": {"defect": "N on Te's site"}, "method": {"name": "r²SCAN supercell at one k-point, searched from several starting structures in PBEsol, corrected for its size, and set against HSE06's band edges", "program": "VASP 6.6.1, with our DFT code for the band edges and the permittivity, and pydefect 0.10.1 for the correction", "known_error": "Twenty-four acceptors' levels were 0.26 eV from measured ones on average, and mostly too deep; formation energies were 0.5 eV off for Schottky and Frenkel pairs, nearly all in halides, and a like calculation of neutral oxygen vacancies was 0.8 eV off."}, "notes": ["Charges from +1 to −1 were calculated, in a supercell of 48 atoms whose images lie 10.3 Å apart. There, at one mean-value k-point, away from Γ, VASP relaxed eight defect structures with PBEsol, and then, with r²SCAN, the best at each charge that the defect held. A relaxation stops, often at its first step in the second functional, once it is predicted to gain under 4 meV more in the first or 8 meV in the second, and that gain is counted. One that runs out of steps may have up to 50 meV left. The size correction (after Kumagai and Oba) uses a static permittivity of 10.7 to 11.6 by axis.", "N₂ is taken as no richer than at 1000 K and 1 bar, and all else is at 0 K.", "Only the nearest neighbours are listed, so longer bonds may be left out.", "The remaining notes are on the crystal's structure and ground state.", "r²SCAN puts Cu's and Ag's filled d levels too high, so such a compound's gap is typically 0.6 to 1.1 eV too narrow, and can close."], "caution": "Some of these results are doubtful; see the notes after them.", "structure": {"cell": {"a": 12.141, "b": 5.484, "c": 5.513, "beta": 116.31}, "sites": [["Cu", "4c", 0.1382, 0, 0.8629], ["Ga", "4c", 0.1301, 0.5417, 0.3961], ["Te", "2a", 0, 0.2593, 0], ["S", "2b", 0, 0.78, 0.5], ["S", "4c", 0.25, 0.2769, 0.746]], "relaxed_in": "r²SCAN", "starting_structure": "a calculated one from the Open Quantum Materials Database"}, "values": {"host_band_gap_eV": 1.77, "stable_charges": [0, -1], "transition_levels": [{"charges": "0/-1", "above_valence_band_eV": 0.05, "below_conduction_band_eV": 1.72, "kind": "shallow acceptor"}], "formation_energy_with_fermi_level_at_valence_band_top_eV": {"0": 2.58, "-1": 2.64}, "formation_energy_with_fermi_level_in_mid_gap_eV": 1.75, "growth_for_these_energies": {"favours_the_defect": "most", "chemical_potentials_from_elements_at_0_K_eV": {"N": -1.03, "Te": -0.48}, "in_equilibrium_with": ["the phases into which the crystal would decompose, in its place", "N₂ gas at 1000 K and 1 bar", "solid CuGaTe₂ from the Materials Project", "solid Cu₅Ga (structure by analogy)", "solid GaTe from the Materials Project"]}}, "ground_state": {"method": "r²SCAN", "program": "our DFT code", "energy_above_hull_meV_per_atom": 42, "magnetic_order": "none"}, "notes_on_the_results": {"notes": ["Aligned by the mean electrostatic potential, HSE06's valence-band top lies 0.63 eV below r²SCAN's, and its conduction-band bottom 0.16 eV above r²SCAN's, whose gap is 0.98 eV with the supercell's settings. These values leave out spin–orbit coupling, which narrows the ground state's gap by 0.02 eV. Unless it is said below, a deep level stays put while those edges move, so its depth changes by that edge's shift.", "The level (0/−1) is shallow: no deeper state of its hole was found by a search that began in PBEsol, and a hydrogen-like model with a calculated band mass of 0.49 free-electron masses binds it by roughly 0.054 eV.", "At a charge of −1, it has 2 Ga at 1.91 Å and 2 Cu at 2.00 Å, where Te had 2 Cu at 2.56 Å and 2 Ga at 2.57 Å, and lies 0.3 Å off the site, and 2 Cu atoms have moved 0.7 Å towards the defect's site.", "These energies put the crystal 42 meV per atom above its competing phases of other formulas, so it is taken as level with them, which narrows the chemical potentials' range or fixes them."]}, "run_times": {"this_property": ["Our DFT code, r²SCAN single point (8 atoms, 60 k-points): 8 s on 4 vCPUs (AMD EPYC).", "Our DFT code, HSE06 single point with band energies (8 atoms, 5×5×5 k-mesh, bands at 3 k-points): 2.5 min on 16 vCPUs (AMD EPYC).", "Our DFT code, r²SCAN single point with band energies (8 atoms, 128 k-points, bands at 4 k-points): 13 s on 4 vCPUs (AMD EPYC).", "Our DFT code, r²SCAN DFPT Γ-point phonons, permittivity and Born charges with their ground state (8 atoms, 128 k-points, 432-point k-mesh for the density and further k-points of its own for the field's response): 2.4 min on 16 vCPUs (AMD EPYC).", "pydefect, finite-size charge corrections, 7 runs: 2 to 3 s each on 4 vCPUs (AMD EPYC), summing to 15 s.", "Its runs, timed or not, include those on the perfect crystal, and any on an element, but not those behind its hull of competing phases."]}}